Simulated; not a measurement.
{"formula": "ScNiSn", "space_group": "P-62m", "property": "phonon-limited electrical resistivity", "method": {"name": "An attempt at harmonic phonons and their coupling to the electrons by linear response in r²SCAN, without spin–orbit coupling", "program": "dft", "known_error": "In our tests, several metals that have been made had an imaginary phonon in PBEsol, and of the 48 that didn't, three had one in r²SCAN."}, "structure": {"cell": {"a": 7.188, "c": 3.529}, "sites": [["Sc", "3f", 0.396, 0, 0], ["Ni", "1a", 0, 0, 0], ["Ni", "2d", "1/3", "2/3", 0.5], ["Sn", "3g", 0.7297, 0, 0.5]], "relaxed_in": "r²SCAN", "starting_structure": "a calculated one from the Materials Project"}, "values": {"resistivity_300K_microohm_cm": null}, "ground_state": {"method": "r²SCAN", "program": "dft", "energy_above_hull_meV_per_atom": 0, "magnetic_order": "none"}, "notes_on_the_results": {"notes": ["No value is given. In r²SCAN it has an imaginary harmonic phonon, of 7.8i meV at q = (0, 0, 0.5) in the reciprocal axes of the cell that is given. The crystal may distort, or be held by its atoms' own motion, or the functional may be wrong. In that phonon, Ni has 94% of the atoms' mean square displacement. That displacement is 94% along c. Of the mean square motion between Ni and its nearest neighbours (Sn and Sc), 14% is along the bonds and the rest across them."]}, "run_times": {"this_property": ["r²SCAN single point, 2 runs (9 atoms): 7 s (112 k-points) and 29 s (686 k-points) on 4 vCPUs (Intel Xeon).", "r²SCAN relaxation (9 atoms, 297 k-points, 2 steps): 22 s on 4 vCPUs (Intel Xeon).", "r²SCAN DFPT electron–phonon coupling with its ground state, Boltzmann resistivity and Eliashberg equations, stopped early after an imaginary phonon (9 atoms, 128 k-points, 16-point q-mesh): 5.2 min on 60 vCPUs (Intel Xeon).", "Together these used 5.3 vCPU-hours."]}}